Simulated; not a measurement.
{"formula": "AgZnF5", "space_group": "P-1", "property": "electric field gradients and quadrupole couplings", "method": {"name": "r²SCAN", "program": "dft", "known_error": "In our tests on 74 crystals, 83 quadrupole couplings of various elements lay typically 10% from the measured ones, and within 25% four times in five, though small ones can be far off."}, "notes": ["The gradients are for atoms at rest. Vzz is the tensor's principal value of largest size. A coupling is the size of eQVzz/h, for the isotope's tabulated quadrupole moment Q (Stone, IAEA, INDC(NDS)-0833, 2021). A site's number counts its element's sites in the structure's order.", "The remaining notes are on the crystal's structure and ground state.", "In our tests on oxides and fluorides of Cu or Ag that is beyond divalent, the gap in r²SCAN was typically 45 to 65% narrower than HSE06's, which may itself be too wide."], "structure": {"cell": {"a": 5.007, "b": 6.095, "c": 7.124, "alpha": 100.56, "beta": 88.02, "gamma": 100.27}, "sites": [["Ag", "1a", 0, 0, 0], ["Ag", "1g", 0, 0.5, 0.5], ["Zn", "2i", 0.4795, 0.325, 0.8215], ["F", "2i", 0.2177, 1.0266, 0.7694], ["F", "2i", 0.1797, 0.46, 0.7225], ["F", "2i", 0.2612, 0.8521, 0.0979], ["F", "2i", 0.3127, 0.3729, 0.0825], ["F", "2i", 0.3344, 0.6844, 0.4324]], "relaxed_in": "r²SCAN", "starting_structure": "a calculated one from the Alexandria database"}, "values": {"sites": {"Ag1": {"Vzz_1e21_V_per_m2": -27.9, "asymmetry": 0.04}, "Ag2": {"Vzz_1e21_V_per_m2": -16.7, "asymmetry": 0.08}, "Zn": {"Vzz_1e21_V_per_m2": 4.01, "asymmetry": 0.45, "Vzz_axis": "towards a neighbouring F", "isotope": "67Zn", "quadrupole_coupling_size_MHz": 11.8, "highest_NQR_line_MHz": 3.42}, "F1": {"Vzz_1e21_V_per_m2": 18.3, "asymmetry": 0.56}, "F2": {"Vzz_1e21_V_per_m2": 23.7, "asymmetry": 0.17}, "F3": {"Vzz_1e21_V_per_m2": 25.2, "asymmetry": 0.03}, "F4": {"Vzz_1e21_V_per_m2": -7.88, "asymmetry": 0.53}, "F5": {"Vzz_1e21_V_per_m2": 21.5, "asymmetry": 0.23}}}, "ground_state": {"method": "r²SCAN", "program": "dft", "energy_above_hull_meV_per_atom": 46, "magnetic_order": "none"}, "run_times": {"this_property": ["r²SCAN single point with electric field gradients (14 atoms, 192 k-points): 12 s on 16 vCPUs (AMD EPYC)."]}}